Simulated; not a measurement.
{"formula": "KAs", "space_group": "P2_12_12_1", "property": "Pockels effect", "method": {"name": "r²SCAN perturbation theory for χ⁽²⁾, the Raman tensors and the Born charges, and r²SCAN+rVV10 finite displacements for the vibrations at Γ, in a clamped cell at 0 K and at low optical frequency", "program": "The DFT code, with our own scripts for combining those by Veithen, Gonze and Ghosez's formula", "known_error": "In our tests on three crystals whose gaps in r²SCAN are under 1.5 eV, CdSe's r was 0.9 times the measured one, GaAs's 1.4 times, and CuCl's had the wrong sign."}, "notes": ["r is in Voigt's notation, with x, y and z along a, b and c. Symmetry gives the entries that aren't listed, and all change sign in the inverted crystal.", "Each largest value is over all polarisations of the light and directions of the field. The field's sense, which isn't given, is the one that makes r positive, and its parts' signs follow that.", "A field E changes the refractive index n by −n³rE/2."], "caution": "The crystal's structure or ground state is in some doubt; see the notes after the results.", "structure": {"cell": {"a": 6.398, "b": 6.62, "c": 11.515}, "sites": [["K", "4a", 0.0962, 0.1072, 0.4172], ["K", "4a", 0.1714, 0.343, 0.7838], ["As", "4a", 0.0914, 0.5633, 0.5315], ["As", "4a", 0.1726, 0.1777, 0.1142]], "relaxed_in": "r²SCAN+rVV10", "starting_structure": "a measured one from the Crystallography Open Database"}, "values": {"largest_r_pm_per_V": 2.62, "largest_n3r_pm_per_V": 33.4, "largest_n3r_over_the_permittivity_along_the_field_pm_per_V": 3.38, "of_the_largest_r": {"light_polarised": "at θ = 45° from z and φ = 90° from x", "field": "along a", "electrons_part_pm_per_V": 2.03, "ions_part_pm_per_V": 0.59, "clamped_permittivity_along_the_field": 12.4, "vibrations_that_give_most": [{"frequency_cm-1": 135, "part_pm_per_V": -0.81, "kinetic_energy": "56% on As and 44% on K"}, {"frequency_cm-1": 74, "part_pm_per_V": 0.76, "kinetic_energy": "71% on K and 29% on As"}, {"frequency_cm-1": 141, "part_pm_per_V": 0.4, "kinetic_energy": "53% on K and 47% on As"}]}, "of_the_largest_n3r": {"light_polarised": "at θ = 56° from z and φ = 37° from x", "field": "at θ = 66° from z and φ = 39° from x", "refractive_index": 2.54, "r_pm_per_V": 2.04, "electrons_part_pm_per_V": 1.6, "ions_part_pm_per_V": 0.44, "vibrations_that_give_most": [{"frequency_cm-1": 135, "part_pm_per_V": -0.32, "kinetic_energy": "56% on As and 44% on K"}, {"frequency_cm-1": 74, "part_pm_per_V": 0.3, "kinetic_energy": "71% on K and 29% on As"}]}, "of_the_largest_n3r_over_the_permittivity": {"light_polarised": "at θ = 62° from z and φ = 29° from x", "field": "at θ = 50° from z and φ = 61° from x", "refractive_index": 2.645, "r_pm_per_V": 1.71, "electrons_part_pm_per_V": 1.37, "ions_part_pm_per_V": 0.34, "clamped_permittivity_along_the_field": 9.34, "vibrations_that_give_most": [{"frequency_cm-1": 116, "part_pm_per_V": -0.2, "kinetic_energy": "63% on As and 37% on K"}]}, "r_pm_per_V": {"r41": 2.62, "r52": 1.6, "r63": 1.25}, "electrons_parts_pm_per_V": {"r41": 2.03, "r52": 1.17, "r63": 1.15}, "ions_parts_pm_per_V": {"r41": 0.59, "r52": 0.43, "r63": 0.1}, "refractive_indices_for_light_polarised": {"along a": 3.021, "along b": 2.293, "along c": 2.277}}, "ground_state": {"method": "r²SCAN+rVV10", "program": "dft", "energy_above_hull_meV_per_atom": 0, "magnetic_order": "none"}, "notes_on_the_results": {"notes": ["The electrons' response keeps r²SCAN's own gap, which is about 1.0 eV on its k-mesh, though a mesh can miss the band edges. The cell is clamped, as above its acoustic resonances, so the part that a piezoelectric strain adds is left out.", "The remaining notes are on the crystal's structure and ground state.", "At its size, the gap in r²SCAN+rVV10 is typically 20 to 40% too narrow, by our tests, and can be under half the real one."]}, "run_times": {"this_property": ["r²SCAN DFPT Raman tensors and χ⁽²⁾ with their ground state (16 atoms, 32 k-points, 405-point k-mesh for the density and further k-points of its own for the field's response): 28 min on 16 vCPUs (Intel Xeon).", "r²SCAN+rVV10 finite-difference Γ-point phonons with their ground state (16 atoms, 48 k-points): 2.5 min on 16 vCPUs (AMD EPYC).", "r²SCAN DFPT permittivity and Born charges with their ground state (16 atoms, 48 k-points, 224-point k-mesh for the density and further k-points of its own for the field's response): 1.9 min on 16 vCPUs (AMD EPYC).", "Together these used 8.7 vCPU-hours."]}}